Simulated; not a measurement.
{"formula": "YScRhPt", "space_group": "P4mm", "property": "relaxed structure and formation energy", "method": {"name": "r²SCAN", "program": "our DFT code", "known_error": "On alloys and other crystals with few anions or none in our tests, it missed measured formation enthalpies by 0.05 eV per atom and volumes by 1.5% on average. Its competing phases and elements may have used any of our builds. Put on one zero, their energies agreed within 0.13 meV per atom in nine of ten, but about one magnetic run in fifty ended in another state."}, "notes": ["A learned potential took the relaxation's first steps, and DFT finished it. No distortion of lower symmetry was looked for, except any that an order of spins or orbitals brings, so the crystal may be unstable against one.", "The values with spin–orbit coupling rest on a further run, with no atom moved. All the others leave it out. In our tests on six compounds, our DFT code and VASP differed by 0.01 eV per atom on average in the coupling's effect on the formation energy.", "The hull is built from a list of measured and predicted phases of these elements, in the same method. Most of those were relaxed by a learned potential and then loosely by DFT, which in a few left the potential's cell as it was.", "In our tests the cohesive energies of 22 transition metals missed by 0.4 eV per atom on average, and a compound carries its elements' errors in proportion.", "The states at the Fermi level are averaged over about 0.1 eV.", "Our list of phases has no other structure of this formula, so none was compared."], "structure": {"cell": {"a": 3.324, "c": 6.808}, "sites": [["Y", "1a", 0, 0, 0], ["Sc", "1a", 0, 0, 0.4933], ["Rh", "1b", 0.5, 0.5, 0.2687], ["Pt", "1b", 0.5, 0.5, 0.7251]], "relaxed_in": "r²SCAN", "before_relaxation": {"source": "a calculated one from the Alexandria database", "space_group": "P4mm", "cell": {"a": 3.353, "c": 6.8}, "sites": [["Y", "1a", 0, 0, 0], ["Sc", "1a", 0, 0, 0.4888], ["Rh", "1b", 0.5, 0.5, 0.2663], ["Pt", "1b", 0.5, 0.5, 0.7242]]}}, "values": {"formation_energy_eV_per_atom": -1.109, "energy_above_hull_meV_per_atom": 104, "cohesive_energy_eV_per_atom": 5.93, "band_gap_eV": 0.0, "states_at_fermi_level_per_eV_per_atom": 0.5, "unenhanced_sommerfeld_coefficient_mJ_per_K2_per_mol_of_atoms": 1.17, "density_g_per_cm3": 9.53, "volume_Å3_per_atom": 18.8, "magnetic_order": "none", "formation_energy_with_spin_orbit_eV_per_atom": -1.092, "band_gap_with_spin_orbit_eV": 0.0, "states_at_fermi_level_with_spin_orbit_per_eV_per_atom": 0.49, "dimensions_of_bonding": 3, "is_polar": true, "nearest_neighbours_Å": {"Sc–Rh": 2.8, "Sc–Pt": 2.83, "Y–Rh": 2.98}, "neighbours": {"Y": "4 Rh at 2.98 Å, 4 Pt at 3.00 Å, 4 Y at 3.32 Å and 2 Sc at 3.36 and 3.45 Å", "Sc": "4 Rh at 2.80 Å, 4 Pt at 2.83 Å, 4 Sc at 3.32 Å and 2 Y at 3.36 and 3.45 Å", "Rh": "4 Sc at 2.80 Å, 4 Y at 2.98 Å, 1 Pt at 3.11 Å and 4 Rh at 3.32 Å", "Pt": "4 Sc at 2.83 Å, 4 Y at 3.00 Å, 1 Rh at 3.11 Å and 4 Pt at 3.32 Å"}, "lowest_mixture_of_other_formulas": [{"formula": "YPt", "space_group": "Pnma", "share_of_atoms": 0.5, "formation_energy_eV_per_atom": -1.351, "structure_is_from": "the Materials Project"}, {"formula": "ScRh", "space_group": "Pm-3m", "share_of_atoms": 0.5, "formation_energy_eV_per_atom": -1.075, "structure_is_from": "the Materials Project"}], "energy_above_that_mixture_meV_per_atom": 104}, "notes_on_the_results": {"notes": ["The formation energy is relative to hcp Y (ferromagnetic in r²SCAN, unlike the real metal; the moments lower that metal by about 40 meV per Y atom), hcp Sc (ferromagnetic in r²SCAN, unlike the real metal; the moments lower that metal by about 40 meV per Sc atom), fcc Rh and fcc Pt.", "No lower state came from starting with parallel or opposed spins. The first, coarse run had moments, which died in the relaxation."]}, "run_times": {"relaxation_and_ground_state": ["The learned potential PET-MAD, first guess at the structure, which DFT may not use (4 atoms): 13 s on 4 vCPUs (AMD EPYC).", "Our DFT code, r²SCAN single point, 11 runs: from 5 s (4 atoms, 486 k-points, light settings) to 29 s (8 atoms, 243 k-points, spin-polarised, light settings) on 4 vCPUs, summing to 2.5 min.", "Our DFT code, r²SCAN relaxation, 2 runs (4 atoms, 486 k-points, spin-polarised, 5 steps): 19 to 32 s each on 4 vCPUs (Intel Xeon).", "Our DFT code, r²SCAN relaxation (4 atoms, 2,744 k-points, 6 steps): 18 s on 16 vCPUs (Intel Xeon).", "Our DFT code, r²SCAN single point with band energies (4 atoms, 576 k-points, bands at 270 k-points): 13 s on 4 vCPUs (Intel Xeon).", "Our DFT code, r²SCAN single point with density of states (4 atoms, 1,728 k-points): 14 s on 4 vCPUs (Intel Xeon).", "Our DFT code, r²SCAN+SOC single point with density of states (4 atoms, 1,728 k-points): 16 s on 16 vCPUs (Intel Xeon).", "Together these used 25 vCPU-minutes."]}}